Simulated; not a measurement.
{"what": "The least recoil energy that knocks W off a surface, as in sputtering and in the ion step of plasma atomic layer etching", "surface": "W(110), with half a layer of O in threefold hollows (2×1)", "kick": "It's given to the W atom, along the outward normal.", "series": "Other records change the material, its ending, the modifier, its coverage, the kicked atoms or the angle.", "method": "Born–Oppenheimer molecular dynamics in plane-wave PAW DFT, with r²SCAN in VASP, a cutoff of 400 eV and no dipole correction. It has a shifted 2×2 mesh, Gaussian smearing of 0.2 eV, whose free energy it follows, and the PAW files O and W.", "search": "The kicked atoms are given one common velocity, and the rest start still, at 0 K. Velocity Verlet moves them on VASP's forces, with no thermostat and a time step that keeps each move under about 0.1 Å. As bonds stretch, the electrons are solved again from spin-polarised starts, and a lower state is taken. A trial near the threshold then goes back to about where that state became the lower. The energy that it still gains is added to the outward motion of the kicked atoms and their ligands. A trial ends once the leading atom has turned back, or has come clear, with whatever it carries, by 2.5 Å more than the covalent radii's sum and at least 4 Å, or by 0.8 Å less once it's over the whole slab and pulled by under 0.2 eV/Å. One that does neither in 1.6 ps or 700 steps, or that nears the slab's next image, counts as not leaving. One that is clear counts as leaving if it has energy to spare. That is its kinetic energy along the normal, less the binding that remains and the numerical drift of the total energy, of which a hot molecule, or one with atoms that weren't kicked, is charged only its rise's share. The binding comes from the slab and the fragment calculated apart, each neutral and as it stands. Kicks are tried until one that takes it off and one that doesn't lie within 6%. That assumes that a stronger kick never does less, which can fail where the atom runs into others or can take them with it. Where that seemed likely, a weaker kick was tried too.", "limits": "This is one site and one direction, and counts only the first flight. What leaves is taken to be neutral, and the electrons stay in their lowest state that was found. Their total spin is free to change, which a real flight may be too quick for, and would then cost more. There are no vibrations, which would spread the threshold, and no spin–orbit coupling, which would lower it for a heavy open-shell atom. It isn't the ion energy at which sputtering begins, since an ion passes on only part of its energy, and that has to be turned outwards.", "check_against_measurements": "Three thresholds in r²SCAN were checked against electron-beam damage. A threshold's largest part is the energy to free an atom, which was checked by 24 elements' cohesive energies, without zero-point or spin–orbit terms. In r²SCAN those are a mean of 0.36 eV (6%) off, and the differences between elements 0.51 eV (25%), of which 94% have the right sign. The three thresholds meet the marks that were set beforehand, but those differences miss theirs, of 20%, so a comparison between elemental solids is rough. W's own cohesive energy is 8.06 eV, 9.4% under the measured one (Kittel, 2005). Its bonds to other elements weren't checked.", "slab": "W₆₄O₈, over 113 Å². The slab was cut from the bulk crystal, with 4 atomic layers. The lowest 2 are held at the bulk's places. Its lattice is r²SCAN+rVV10's, from our DFT code. Its free atoms were relaxed in r²SCAN in VASP, to a largest force of 0.02 eV/Å.", "threshold_in_r²SCAN": {"eV": 10.9, "between_eV": [10.64, 11.22], "found": "as the middle of those two kicks, to within 2.7%", "the_W_leaves_just_above_it_as": "W", "ratio_to_the_frozen_removal_energy": 1.1}, "the_kicked_atoms": {"about": "In r²SCAN, before the kick. Bonds are judged by distance, up to 1.25 times the covalent radii's sum, but none is counted between a compound's cations, and only one for an H on a non-metal. Bader's charges scatter by about 0.1 e between like atoms.", "kicked_mass_Da": 183.8, "depth_of_the_W_under_the_highest_atom_Å": 1.2, "bonds_to_the_rest_Å": {"W–W": [2.61, 2.67, 2.71, 2.74, 2.74, 2.87, 3.05, 3.15, 3.19, 3.19], "W–O": [2.05]}, "in_the_way": "Going straight, a kicked W would pass 1.66 Å from O 64. They're 2.05 Å apart at rest, and their covalent radii sum to 2.28. So it probably has to squeeze past, and the threshold may not be a measure of its bonds alone.", "Bader_charges_e": {"the_kicked_W": 0.35, "mean_of_the_atoms_that_hold_it": {"O": -1.04, "W": 0.32}}}, "frozen_removal_energy": {"about": "The energy to take the kicked atoms far away with every atom frozen, theirs and the slab's, as single points on the r²SCAN structure. The slab and the free atoms are each neutral, and each the lowest that a few starting spins led to. The other methods start from r²SCAN's electronic states, and only rVV10 has long-range dispersion. Nothing relaxes, so it's more than a desorption energy.", "eV": {"r²SCAN": 9.96, "r²SCAN+rVV10": 10.38, "PBEsol": 11.32, "RPBE": 9.16}, "the_methods": "agree that it costs energy", "spread_eV": 2.16, "spread_%_of_r²SCAN's": 21.6, "moments_in_r²SCAN_μB": {"free W": 6, "the slab that is left": 0.0}, "note": "That is r²SCAN's lowest state of the free atom, but the real one's has 4 unpaired electrons, by ASE's table."}, "trials_in_r²SCAN": [{"kick_eV": 9.789, "outcome": "the W turned back", "after_fs": 284, "steps_calculated": 100, "highest_rise_Å": 3.39, "gained_by_changes_of_spin_state_eV": 0.02, "drift_of_the_total_energy_%_of_the_kick": -0.1}, {"kick_eV": 10.64, "outcome": "the W turned back", "after_fs": 625, "steps_calculated": 214, "highest_rise_Å": 4.65, "gained_by_changes_of_spin_state_eV": 0.02, "drift_of_the_total_energy_%_of_the_kick": -0.2}, {"kick_eV": 11.22, "outcome": "W leaves", "after_fs": 325, "steps_calculated": 114, "highest_rise_Å": 4.92, "kinetic_energy_along_the_normal_eV": 0.51, "binding_that_remains_eV": 0.18, "spare_eV": 0.34, "gained_by_changes_of_spin_state_eV": 0.03, "drift_of_the_total_energy_%_of_the_kick": -0.1}, {"kick_eV": 12.87, "outcome": "W leaves", "after_fs": 224, "steps_calculated": 81, "highest_rise_Å": 4.79, "kinetic_energy_along_the_normal_eV": 1.74, "binding_that_remains_eV": 0.19, "spare_eV": 1.55, "gained_by_changes_of_spin_state_eV": 0.04, "drift_of_the_total_energy_%_of_the_kick": 0.0}, {"kick_eV": 14.25, "outcome": "W leaves", "after_fs": 218, "steps_calculated": 81, "highest_rise_Å": 5.1, "kinetic_energy_along_the_normal_eV": 2.35, "binding_that_remains_eV": 0.18, "spare_eV": 2.2, "gained_by_changes_of_spin_state_eV": 0.01, "drift_of_the_total_energy_%_of_the_kick": -0.2}], "the_slowest_flight_that_left": {"about": "In r²SCAN, after the kick of 11.22 eV. The rise, the kinetic energy and the pull are along the normal, for the centre of mass of the kicked atoms with any ligands that hung on them, less any that have broken away. Their moment is that within the PAW spheres, which hold only part of it.", "columns": ["fs", "rise_Å", "kinetic_energy_eV", "the_cell's_potential_energy_eV", "pull_back_eV_per_Å", "moment_μB"], "rows": [[16.01, 0.53, 9.63, 1.36, 4.62, 0.0], [33.68, 1.06, 7.6, 3.18, 2.98, 1.16], [51.68, 1.55, 6.13, 4.77, 3.26, 2.18], [72.68, 2.04, 4.64, 5.85, 2.39, 3.03], [96.68, 2.54, 3.63, 7.23, 2.09, 3.44], [123.68, 3.02, 2.36, 8.5, 2.92, 3.86], [162.68, 3.53, 1.18, 9.27, 1.25, 4.31], [210.68, 4.01, 0.78, 9.73, 0.59, 4.45], [270.68, 4.51, 0.59, 9.62, 0.24, 4.5]], "hardest_pull_eV_per_Å": 4.62, "at_a_rise_of_Å": 0.53, "as_W_comes_clear": {"angle_from_the_normal_deg": 28, "kinetic_energy_of_its_sideways_motion_eV": 0.14, "kinetic_energy_of_the_slab_eV": 0.81, "largest_move_of_an_atom_of_the_slab_Å": 0.39}}, "least_energy_of_a_particle_that_could_give_the_kick": {"about": "By the kinematics of one elastic head-on collision, from the r²SCAN threshold. They hold only for one direct hit from behind the atom, as by an electron that has crossed a thin foil, and aren't thresholds for a plasma's ions.", "an_ion_eV": {"He": 131.0, "Ne": 30.7, "Ar": 18.6, "Kr": 12.7, "Xe": 11.2}, "an_electron_keV": 583.0}, "tests_of_the_method": {"The frozen removal energy in r²SCAN on a Γ-centred 3×3 mesh": {"eV": 10.14, "difference_eV": 0.17, "difference_%": 1.7}}, "structure": {"about": "In Å, with atoms counted from 0.", "cell": [[10.951, 0.0, 0.0], [-3.65, 10.325, 0.0], [0.0, 0.0, 21.9]], "symbols": ["W", "W", "W", "W", "W", "W", "W", "W", "W", "W", "W", "W", "W", "W", "W", "W", "W", "W", "W", "W", "W", "W", "W", "W", "W", "W", "W", "W", "W", "W", "W", "W", "W", "W", "W", "W", "W", "W", "W", "W", "W", "W", "W", "W", "W", "W", "W", "W", "W", "W", "W", "W", "W", "W", "W", "W", "W", "W", "W", "W", "W", "W", "W", "W", "O", "O", "O", "O", "O", "O", "O", "O"], "positions": [[0.913, 1.291, 2.0], [0.0, 3.872, 2.0], [-0.913, 6.453, 2.0], [-1.825, 9.034, 2.0], [3.65, 1.291, 2.0], [2.738, 3.872, 2.0], [1.825, 6.453, 2.0], [0.913, 9.034, 2.0], [6.388, 1.291, 2.0], [5.476, 3.872, 2.0], [4.563, 6.453, 2.0], [3.65, 9.034, 2.0], [9.126, 1.291, 2.0], [8.213, 3.872, 2.0], [7.301, 6.453, 2.0], [6.388, 9.034, 2.0], [1.825, 2.581, 4.235], [0.913, 5.162, 4.235], [0.0, 7.744, 4.235], [2.738, 0.0, 4.235], [4.563, 2.581, 4.235], [3.65, 5.162, 4.235], [2.738, 7.744, 4.235], [5.476, 0.0, 4.235], [7.301, 2.581, 4.235], [6.388, 5.162, 4.235], [5.476, 7.744, 4.235], [8.213, 0.0, 4.235], [-0.913, 2.581, 4.235], [-1.825, 5.162, 4.235], [-2.738, 7.744, 4.235], [0.0, 0.0, 4.235], [2.718, 3.888, 6.457], [1.805, 6.469, 6.458], [0.893, 9.051, 6.457], [3.63, 1.307, 6.458], [5.466, 3.883, 6.503], [4.553, 6.464, 6.504], [3.641, 9.045, 6.503], [6.379, 1.302, 6.504], [8.194, 3.888, 6.457], [7.281, 6.469, 6.458], [6.368, 9.051, 6.457], [9.106, 1.307, 6.458], [-0.009, 3.883, 6.503], [-0.922, 6.464, 6.504], [-1.834, 9.045, 6.503], [0.903, 1.302, 6.504], [3.543, 5.25, 8.65], [2.631, 7.832, 8.649], [5.369, 0.087, 8.65], [4.456, 2.669, 8.649], [6.414, 5.128, 8.712], [5.502, 7.71, 8.712], [4.589, 10.291, 8.712], [7.327, 2.548, 8.712], [9.019, 5.25, 8.65], [8.107, 7.832, 8.649], [10.844, 0.087, 8.65], [9.932, 2.669, 8.649], [0.938, 5.128, 8.712], [0.026, 7.71, 8.712], [-0.887, 10.291, 8.712], [1.852, 2.548, 8.712], [4.99, 6.066, 9.851], [4.078, 8.647, 9.851], [6.815, 0.904, 9.851], [5.903, 3.485, 9.851], [-0.486, 6.066, 9.851], [-1.398, 8.647, 9.85], [1.34, 0.904, 9.851], [0.428, 3.485, 9.851]], "held_atoms": [0, 1, 2, 3, 4, 5, 6, 7, 8, 9, 10, 11, 12, 13, 14, 15, 16, 17, 18, 19, 20, 21, 22, 23, 24, 25, 26, 27, 28, 29, 30, 31], "kicked_atoms": [48], "direction_of_the_kick": [0, 0, 1], "moves_of_over_0.2_Å_by_the_end_of_the_trial_at_11.22_eV": {"W 48": [0.43, 0.47, 4.92], "W 60": [-0.16, -0.15, -0.21], "O 64": [0.35, 0.18, 0.02], "O 67": [-0.24, 0.06, -0.11]}}, "run_times": ["r²SCAN relaxation in VASP (72 atoms): 1,340 s on 32 vCPUs (AMD EPYC).", "single point in VASP (r²SCAN), 7 runs (71 to 72 atoms): 288 to 948 s each on 32 vCPUs (AMD EPYC).", "single points of a free atom or molecule in VASP, in several spin states (r²SCAN) (1 atoms): 588 s on 16 vCPUs (AMD EPYC).", "a leg of a r²SCAN trajectory in VASP, 21 runs (72 atoms): 2,316 to 10,290 s each on 32 vCPUs (AMD EPYC, Intel Xeon).", "single points in VASP (r²SCAN, r²SCAN+rVV10, PBEsol, RPBE), 2 runs (71 to 72 atoms): 277 to 963 s each on 32 vCPUs (AMD EPYC).", "single points of a free atom or molecule in VASP, in several spin states (r²SCAN, r²SCAN+rVV10, PBEsol, RPBE) (1 atoms): 1,094 s on 16 vCPUs (AMD EPYC).", "r²SCAN single point in VASP, with Bader's charges by critic2 (72 atoms): 254 s on 32 vCPUs (AMD EPYC)."]}